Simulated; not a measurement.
{"material": "amorphous Zn₄₂Ga₃₀Sn₁₄W₁₄ oxide", "nominal_atomic_percent": {"Ga": 11.67, "O": 61.09, "Sn": 5.45, "W": 5.45, "Zn": 16.34}, "how_its_cells_were_made": "The learned potential PET-MAD-S 1.6 cooled 6 melts of about 102 atoms (starting temperature 2800 to 3400 K) at 62 to 74 K/ps, with its pressure corrected to DFT's, to 45% of their starting temperature, and then to 300 K in a few ps. VASP, in r²SCAN+rVV10 without spin, then relaxed each glass's atoms and volume at 0 K. Springs kept the hot anions from pairing. So fast a quench leaves more disorder than a real glass has, and the composition may really crystallise or unmix.", "cell": "Number 5 of 6. One cell's values scatter about the glass's.", "atoms_in_the_cell": {"Ga": 12, "O": 63, "Sn": 5, "W": 6, "Zn": 17}, "structure": {"method": "A learned potential's quench, last relaxed in r²SCAN+rVV10 by our DFT code.", "cubic_cell_side_angstrom": 10.732, "positions_angstrom": {"Ga": [[3.92, 5.95, 9.11], [5.48, 0.92, 2.06], [1.21, 9.98, 5.08], [8.04, 0.84, 10.61], [1.44, 5.45, 5.16], [0.57, 7.39, 0.33], [2.18, 1.49, 2.82], [3.58, 2.64, 0.26], [8.39, 6.02, 0.92], [5.55, 6.79, 1.61], [0.28, 4.35, 2.75], [4.33, 3.8, 3.05]], "O": [[2.81, 7.39, 8.76], [7.76, 2.63, 0.53], [1.76, 2.27, 10.71], [0.72, 8.91, 9.95], [10.41, 3.51, 8.8], [8.27, 9.73, 10.12], [6.64, 0.01, 7.88], [1.02, 1.95, 6.22], [5.11, 5.15, 7.95], [8.69, 6.73, 4.4], [1.15, 0.04, 1.99], [9.17, 0.11, 7.1], [8.15, 5.38, 9.91], [3.69, 1.34, 1.7], [6.63, 9.08, 5.7], [4.47, 1.94, 5.28], [0.54, 6.17, 9.56], [1.42, 5.84, 3.3], [4.88, 2.18, 9.81], [5.07, 9.21, 9.15], [4.45, 6.78, 10.72], [8.72, 1.88, 3.09], [0.04, 4.3, 4.65], [0.71, 6.44, 6.54], [8.99, 2.52, 6.54], [9.8, 7.88, 7.8], [6.83, 5.35, 2.1], [7.19, 0.97, 5.23], [7.68, 4.15, 4.31], [4.01, 6.52, 2.58], [9.85, 0.65, 0.71], [2.99, 10.43, 10.01], [3.25, 2.04, 7.5], [4.6, 7.54, 6.88], [2.05, 7.69, 1.4], [2.75, 3.08, 3.75], [2.94, 6.72, 5.01], [2.44, 0.61, 4.57], [5.18, 4.74, 4.38], [1.11, 4.85, 1.05], [5.63, 10.47, 3.38], [3.56, 8.97, 3.72], [10.53, 0.2, 4.34], [6.34, 0.27, 0.59], [7.03, 7.93, 8.11], [9.3, 4.62, 1.92], [2.72, 4.25, 6.07], [0.45, 2.36, 2.63], [1.01, 8.45, 4.06], [4.01, 4.11, 1.29], [8.42, 1.72, 8.94], [8.73, 10.0, 2.71], [1.54, 9.5, 6.83], [6.48, 6.24, 5.83], [8.67, 5.41, 7.07], [0.86, 0.63, 8.73], [6.42, 2.76, 7.12], [3.0, 4.38, 9.47], [6.28, 7.47, 3.35], [5.89, 2.61, 2.84], [4.27, 10.22, 6.76], [9.68, 7.33, 1.11], [7.07, 7.54, 0.8]], "Sn": [[1.07, 7.87, 7.97], [1.12, 4.1, 9.98], [1.11, 0.19, 10.66], [7.7, 3.44, 2.32], [10.35, 1.71, 7.73]], "W": [[5.59, 8.95, 7.15], [2.54, 7.59, 3.4], [7.52, 1.29, 6.94], [2.74, 2.44, 5.79], [10.02, 0.72, 2.7], [7.04, 6.07, 4.18]], "Zn": [[9.19, 4.16, 5.64], [2.69, 0.05, 7.96], [9.59, 6.91, 6.08], [8.4, 3.51, 9.66], [6.66, 8.51, 9.96], [4.36, 10.6, 4.78], [4.78, 3.19, 8.21], [6.93, 5.94, 7.78], [6.11, 2.98, 5.03], [8.77, 9.38, 8.3], [2.87, 5.7, 1.21], [9.58, 5.94, 8.66], [3.44, 8.54, 10.24], [7.3, 9.92, 4.06], [5.05, 0.3, 9.77], [8.58, 8.92, 1.15], [4.4, 5.77, 5.93]]}}, "density": {"method": "The volume that VASP's r²SCAN+rVV10 gave after the learned potential's quench.", "known_error": "It was 4% from the measured density (root mean square) in 45 oxide glasses and dense films.", "g_per_cm3": 6.25}, "thermal_conductivity": {"method": "Calculated by the harmonic theory of Allen and Feldman, in r²SCAN+rVV10 without spin, by our plane-wave PAW DFT code. That relaxed the cell's atoms again at its volume, to 0.003 eV/Å, and found its force constants by perturbation theory, at 500 eV and Γ. They were interpolated to 4×4×4 wavevectors, with the long-ranged forces of the Born charges. A mode's diffusivity sums its couplings to the others by the heat flux, and we gave that sum's delta function a Gaussian's standard deviation of 1 meV, which is four spacings of the lower half of the modes. The modes have Bose–Einstein statistics, and the structure is frozen at every temperature. Anharmonicity, the long free paths of sound waves, any electrons' heat and a film's interfaces are left out.", "known_error": "It usually reads low, and it failed its check on films. For about 55 bulk oxide glasses at room temperature, it gave a median 0.8 of the measured value, and 0.65 to 1.1 for eight in ten. About a quarter of those were measured as diffusivities, which we multiplied by our own heat capacities. For 19 oxide and nitride films the median was 0.8 too, but that range was 0.5 to 1.6, and it predicted the changes between one laboratory's films no better than assuming none. In–Zn and In–Ga–Zn oxides read 0.45 to 0.75, and no oxide of Hf or Zr could be checked. Other temperatures are nearly unchecked, and the cold values can be much lower still, as Si₃N₄'s was at 100 K.", "at_300_k_w_per_m_k": 0.765, "along_x_y_and_z_at_300_k_w_per_m_k": [0.798, 0.732, 0.766], "by_temperature_w_per_m_k": {"100 K": 0.423, "150 K": 0.561, "200 K": 0.655, "250 K": 0.72, "300 K": 0.765, "400 K": 0.821, "500 K": 0.852, "600 K": 0.87}}, "dielectric_response": {"method": "Perturbation theory in r²SCAN+rVV10 by our DFT code, on a shifted 2×2×2 mesh, with the ions' part from the harmonic modes at Γ. One soft mode can dominate that part in a cell.", "known_error": "These weren't themselves checked against measurements. In 356 oxide cells both constants were a median 2% above those of a method in VASP, whose static constant erred by about 25% against measured oxides. That one was 1.6 to 1.8 times too high for five of nine films with much La or Zr, and only 0.4 to 0.6 of the four highest measured constants, those of Nb₂O₅, SrTa₂O₆, LaLuO₃ and a bismuth borate.", "electronic_dielectric_constant": 4.13, "static_dielectric_constant": 15.1, "mean_born_charges_e": {"Ga": 3.09, "O": -2.09, "Sn": 4.13, "W": 5.92, "Zn": 2.24}}, "run_times": ["r²SCAN+rVV10 relaxation, perturbation theory with a field and Allen–Feldman sums in our DFT code (103 atoms): 624 s on 16 vCPUs (AMD EPYC)."]}